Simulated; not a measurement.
{"material": "amorphous SiO₂/largely crystalline HfO₂ with an oxide layer of 50% Lu and 50% Sc", "family": "dipole layers between amorphous silica and largely crystalline hafnia", "design": {"dopant": "Sc", "codopant": "Lu", "share": 50}, "added_cations_1e14_per_cm2": {"Lu": 3.63, "Sc": 3.63}, "method": "Learned potentials made this structure. NEP89 quenched the two films, and PET-MAD relaxed them, and then, with every mass set to 25 u, melted the middle of the stack at 5000 K, held it at 3200 K for 4.5 ps, cooled it to 1400 K in 9 ps and then to 100 K, and relaxed it. r²SCAN at 500 eV (PAW, Γ point, dipole correction) then relaxed it for up to 12 steps, towards 0.12 eV/Å. Atoms tagged 0 stayed where the potentials put them, and those tagged 2 moved as one body. The undoped stacks' and crystalline oxides' values were calculated beforehand in the DFT code, with the same PAW files. A threshold shift is the vacuum step of a blank, which is the same stack with a layer of HfO₂, less this stack's.", "check_against_measurements": "This method missed its check: for six elements, differences between mean shifts were 0.32 V off, where 0.25 was allowed and predicting no change gives 0.44. That supports a large change's direction, and not its size. The other quantities are unchecked. No measured shift was compared for Lu. Measured with Sc alone, in other stacks: −0.05 V for a whole film of its oxide, with fixed charge taken out (Adachi et al., ECS Transactions 11(4), 157, 2007).", "limits": "There is no silicon channel, gate metal or fixed charge, and the layer was put at the interface by hand. The potentials have no explicit long-range electrostatics. PET-MAD's energies favour large dipoles more than r²SCAN's do, so it probably exaggerates differences between layers. The slab's free faces can set its gap. The melt's height is fixed by an assumed volume for each oxide, which the added thickness mostly repeats.", "note": "This is one small glass. Its step scatters from glass to glass by 0.6 to 1.2 V, depending on the layer, so only the mean of many is a prediction. A state's shares are as the DFT code divides it among the atoms, and another division would give other shares.", "zero_of_the_shifts": "The blank only adds HfO₂ to HfO₂, which should shift nothing, yet its vacuum step lies 0.26 ± 0.05 V from that of the stack with no layer, for an unknown cause. So the zero of these shifts is unsure by about that much, and those from the blank were mostly more negative than the measured ones. This layer's mean shift is negative from the blank and positive from the stack with no layer, so the calculation doesn't show which way it moves a threshold.", "threshold_shift_of_all_cells_V": {"mean": -0.151, "standard_error": 0.079, "cells": 128, "mean_from_the_stack_with_no_layer": 0.113}, "r2SCAN": {"vacuum_step_hafnia_less_silica_eV": -0.878, "slab_gap_eV": 3.861, "highest_filled_state_shares": {"Si": 0.0, "O": 0.95, "Hf": 0.05, "Lu": 0.0, "Sc": 0.0}, "lowest_empty_state_shares": {"Si": 0.01, "O": 0.24, "Hf": 0.08, "Lu": 0.02, "Sc": 0.65}, "threshold_shift_V": -0.963, "largest_force_left_eV_per_angstrom": 0.093, "dopants": {"Lu": {"effective_coordination_number": 4.96, "oxygen_bond_angstrom": 2.197, "share_of_its_oxygens_on_Si": 0.38, "share_of_its_oxygens_on_Hf": 0.67}, "Sc": {"effective_coordination_number": 4.64, "oxygen_bond_angstrom": 2.059, "share_of_its_oxygens_on_Si": 0.39, "share_of_its_oxygens_on_Hf": 0.67}}, "Si_O_Si_bridges": 41, "oxygens_on_one_Si": 14, "O_O_bonds": 0}, "structure_from_the_learned_potentials": {"cell_angstrom": [10.5, 10.5, 29.0], "elements": "Si O O O O Si Si O O O Si O Si O O Si Si O Si Si O O O O O O O Si O O Si O O O O O O O Si O Si Si O O Si O Si O O O O Si O O O O Si O O O Si O O Si O O Si O O Si Si Si O O O O Hf O O Hf Hf O O O O O Hf O O O O O Hf O O O Hf O O O O O O Hf O O Hf Hf Hf O O O O O Hf O O Hf Hf Hf O O Hf O O Hf O O O O Hf Hf O O Hf O Hf O Hf Hf O Hf Hf O O Lu O O Sc O O Sc O O O Lu O O Sc Lu O O Lu Sc", "tags": "11111010010010001101010101001101001111001001101010010010000111100101101111211121121112111212112221221111212212122111111222222121212211222212222211111111111111111111", "positions_angstrom": [[9.554, 3.33, 12.201], [8.255, 9.673, 12.743], [9.678, 6.453, 13.657], [0.166, 9.218, 11.734], [7.6, 5.187, 14.986], [1.683, 9.349, 6.008], [9.189, 6.894, 9.714], [3.358, 4.165, 8.604], [4.925, 0.256, 5.766], [8.556, 8.193, 10.436], [9.61, 0.079, 6.193], [5.833, 0.377, 8.233], [3.22, 1.684, 11.718], [0.012, 7.313, 8.885], [5.95, 8.423, 5.436], [5.747, 9.278, 8.503], [8.256, 1.764, 10.069], [2.673, 2.827, 12.782], [7.364, 8.308, 6.281], [5.964, 2.302, 12.174], [2.105, 6.207, 7.852], [1.798, 6.299, 12.472], [8.967, 1.576, 6.015], [9.814, 2.262, 13.382], [4.511, 8.769, 7.557], [5.287, 8.778, 9.979], [7.072, 8.589, 7.864], [4.584, 9.181, 5.963], [8.8, 0.274, 10.385], [5.657, 8.733, 13.9], [1.116, 0.447, 8.313], [4.727, 1.239, 12.111], [8.209, 4.13, 6.705], [3.106, 8.949, 5.285], [0.072, 6.886, 16.122], [3.783, 6.512, 9.753], [6.857, 2.057, 10.829], [7.147, 6.721, 12.852], [8.014, 2.541, 6.937], [8.266, 6.064, 8.605], [2.312, 2.269, 17.436], [0.682, 6.831, 7.48], [0.907, 7.991, 6.402], [2.24, 0.4, 12.121], [5.676, 7.301, 13.282], [1.533, 2.036, 8.298], [9.031, 9.47, 11.38], [8.243, 2.182, 8.509], [1.557, 5.044, 10.201], [2.145, 10.183, 7.32], [6.48, 2.259, 6.529], [1.597, 9.728, 11.17], [10.131, 0.107, 7.75], [10.202, 5.732, 6.824], [6.849, 1.908, 13.518], [7.892, 6.78, 6.111], [8.597, 5.654, 7.055], [3.987, 2.076, 7.338], [8.492, 9.428, 5.873], [9.794, 5.989, 10.942], [0.761, 5.547, 11.505], [2.75, 8.621, 10.942], [9.321, 2.825, 10.723], [5.31, 1.259, 6.97], [0.48, 10.253, 5.314], [3.283, 2.056, 10.121], [3.064, 2.584, 8.537], [1.257, 10.417, 9.784], [4.692, 7.147, 11.994], [2.675, 5.5, 9.171], [4.128, 7.813, 10.641], [8.242, 5.81, 13.583], [7.855, 8.879, 16.121], [9.154, 5.299, 17.91], [1.944, 9.216, 21.901], [2.485, 8.071, 15.167], [7.276, 9.234, 18.015], [4.91, 6.849, 16.854], [8.942, 9.216, 21.9], [1.976, 10.024, 19.192], [2.068, 6.412, 19.613], [3.694, 8.89, 23.714], [3.768, 7.564, 19.152], [2.074, 6.013, 17.601], [1.345, 8.206, 18.79], [1.939, 1.244, 21.699], [0.409, 5.0, 16.843], [0.192, 5.652, 20.029], [3.641, 5.196, 20.089], [5.443, 3.965, 21.9], [5.984, 0.343, 17.691], [8.944, 3.968, 21.903], [5.324, 6.229, 19.359], [7.165, 10.331, 19.968], [3.692, 1.197, 23.654], [0.192, 6.45, 23.664], [3.694, 10.329, 22.183], [10.008, 3.319, 15.757], [7.193, 6.448, 23.659], [1.944, 3.968, 21.898], [9.072, 8.138, 18.514], [4.658, 0.539, 15.111], [3.76, 10.498, 20.033], [5.454, 1.064, 19.463], [0.195, 3.638, 23.713], [6.842, 3.172, 16.318], [5.442, 7.744, 23.29], [0.192, 10.331, 22.184], [8.134, 2.961, 14.74], [7.191, 3.638, 23.715], [0.135, 0.012, 20.097], [0.192, 8.892, 23.713], [8.94, 1.244, 21.703], [1.539, 3.608, 17.747], [5.702, 5.172, 15.984], [8.355, 4.259, 12.859], [3.022, 9.683, 17.326], [8.901, 1.06, 19.628], [8.887, 6.496, 19.548], [8.942, 7.744, 23.29], [8.944, 6.496, 21.705], [3.694, 6.448, 23.662], [5.442, 2.493, 23.289], [5.44, 1.243, 21.703], [0.192, 1.198, 23.656], [10.074, 1.302, 16.686], [7.191, 8.89, 23.714], [2.008, 1.923, 15.792], [5.44, 6.491, 21.706], [5.732, 4.778, 17.996], [8.943, 2.493, 23.289], [1.942, 7.745, 23.293], [9.395, 2.462, 18.34], [6.671, 7.654, 19.031], [0.193, 5.083, 22.19], [5.444, 9.215, 21.897], [3.694, 5.082, 22.188], [7.193, 1.197, 23.66], [3.148, 7.668, 17.094], [7.193, 5.08, 22.188], [1.941, 6.496, 21.709], [1.943, 2.493, 23.285], [7.194, 10.331, 22.186], [3.692, 3.639, 23.713], [3.873, 2.093, 17.892], [7.633, 3.808, 18.329], [0.426, 4.167, 12.329], [7.285, 5.278, 20.026], [9.83, 8.615, 16.698], [0.407, 10.131, 15.874], [4.45, 3.811, 15.268], [5.101, 1.971, 16.224], [1.359, 1.102, 18.081], [7.016, 2.31, 19.622], [5.357, 3.781, 12.289], [7.073, 10.148, 14.389], [1.547, 4.89, 14.915], [5.033, 6.159, 14.264], [1.124, 3.082, 14.226], [3.823, 4.665, 13.323], [9.016, 10.496, 17.882], [8.448, 1.157, 15.518], [2.682, 10.233, 15.32], [1.053, 6.807, 14.328]]}, "structure_after_r2SCAN": {"cell_angstrom": [10.5, 10.5, 29.0], "elements": "Si O O O O Si Si O O O Si O Si O O Si Si O Si Si O O O O O O O Si O O Si O O O O O O O Si O Si Si O O Si O Si O O O O Si O O O O Si O O O Si O O Si O O Si O O Si Si Si O O O O Hf O O Hf Hf O O O O O Hf O O O O O Hf O O O Hf O O O O O O Hf O O Hf Hf Hf O O O O O Hf O O Hf Hf Hf O O Hf O O Hf O O O O Hf Hf O O Hf O Hf O Hf Hf O Hf Hf O O Lu O O Sc O O Sc O O O Lu O O Sc Lu O O Lu Sc", "tags": "11111010010010001101010101001101001111001001101010010010000111100101101111211121121112111212112221221111212212122111111222222121212211222212222211111111111111111111", "positions_angstrom": [[9.63, 3.222, 12.172], [8.253, 9.668, 12.753], [9.765, 6.359, 13.526], [0.165, 9.204, 11.723], [7.703, 5.119, 14.894], [1.683, 9.349, 6.008], [9.2, 6.866, 9.72], [3.358, 4.165, 8.604], [4.925, 0.256, 5.766], [8.56, 8.138, 10.472], [9.61, 0.079, 6.193], [5.833, 0.377, 8.233], [3.249, 1.654, 11.7], [0.012, 7.313, 8.885], [5.95, 8.423, 5.436], [5.747, 9.278, 8.503], [8.289, 1.707, 10.05], [2.732, 2.793, 12.769], [7.364, 8.308, 6.281], [5.98, 2.281, 12.123], [2.105, 6.207, 7.852], [1.868, 6.195, 12.456], [8.967, 1.576, 6.015], [9.869, 2.176, 13.373], [4.511, 8.769, 7.557], [5.281, 8.79, 9.978], [7.072, 8.589, 7.864], [4.584, 9.181, 5.963], [8.778, 0.197, 10.345], [5.691, 8.669, 13.725], [1.116, 0.447, 8.313], [4.759, 1.194, 12.063], [8.209, 4.13, 6.705], [3.106, 8.949, 5.285], [0.028, 6.749, 16.029], [3.779, 6.533, 9.7], [6.906, 2.036, 10.809], [7.246, 6.651, 12.732], [8.014, 2.541, 6.937], [8.266, 6.064, 8.605], [2.372, 2.175, 17.437], [0.682, 6.831, 7.48], [0.907, 7.991, 6.402], [2.248, 0.39, 12.094], [5.771, 7.226, 13.144], [1.533, 2.036, 8.298], [9.022, 9.436, 11.391], [8.243, 2.182, 8.509], [1.577, 5.013, 10.199], [2.145, 10.183, 7.32], [6.48, 2.259, 6.529], [1.598, 9.71, 11.164], [10.131, 0.107, 7.75], [10.202, 5.732, 6.824], [6.838, 1.91, 13.488], [7.892, 6.78, 6.111], [8.597, 5.654, 7.055], [3.987, 2.076, 7.338], [8.492, 9.428, 5.873], [9.82, 5.92, 10.905], [0.773, 5.485, 11.509], [2.759, 8.595, 10.981], [9.423, 2.694, 10.699], [5.31, 1.259, 6.97], [0.48, 10.253, 5.314], [3.298, 2.038, 10.107], [3.064, 2.584, 8.537], [1.272, 10.377, 9.765], [4.746, 7.041, 11.894], [2.675, 5.5, 9.171], [4.132, 7.805, 10.617], [8.323, 5.722, 13.471], [7.821, 8.734, 16.044], [9.137, 5.099, 17.843], [1.973, 8.951, 21.87], [2.537, 7.948, 15.121], [7.297, 8.933, 18.007], [5.146, 6.956, 16.549], [8.971, 8.951, 21.868], [1.956, 9.906, 19.211], [2.102, 6.197, 19.575], [3.723, 8.625, 23.682], [3.94, 7.254, 18.995], [2.064, 6.015, 17.505], [1.443, 8.043, 19.198], [1.968, 0.978, 21.668], [0.432, 4.898, 16.815], [0.237, 5.414, 19.943], [3.696, 4.963, 20.075], [5.472, 3.699, 21.868], [5.892, -0.156, 17.728], [8.973, 3.703, 21.872], [5.411, 5.971, 19.479], [7.215, 10.067, 19.948], [3.722, 0.932, 23.622], [0.221, 6.184, 23.633], [3.724, 10.064, 22.152], [10.082, 3.165, 15.757], [7.222, 6.183, 23.628], [1.973, 3.703, 21.867], [9.186, 7.887, 18.349], [4.73, 0.437, 15.104], [3.761, 10.263, 20.013], [5.437, 0.772, 19.376], [0.225, 3.373, 23.681], [6.791, 3.1, 16.215], [5.472, 7.479, 23.258], [0.221, 10.066, 22.153], [8.176, 2.88, 14.698], [7.221, 3.373, 23.683], [0.114, -0.144, 20.051], [0.221, 8.627, 23.681], [8.97, 0.979, 21.671], [1.646, 3.552, 17.731], [5.806, 5.173, 15.864], [8.416, 4.164, 12.778], [2.943, 9.463, 17.347], [8.866, 0.845, 19.603], [8.911, 6.293, 19.478], [8.971, 7.479, 23.259], [8.973, 6.23, 21.674], [3.723, 6.183, 23.63], [5.471, 2.227, 23.258], [5.47, 0.978, 21.672], [0.222, 0.933, 23.624], [10.018, 1.168, 16.705], [7.22, 8.624, 23.682], [2.286, 1.882, 15.765], [5.47, 6.226, 21.674], [5.754, 4.78, 17.886], [8.972, 2.228, 23.257], [1.971, 7.48, 23.262], [9.381, 2.284, 18.34], [6.874, 7.339, 19.132], [0.222, 4.818, 22.159], [5.473, 8.949, 21.866], [3.723, 4.817, 22.157], [7.223, 0.932, 23.629], [3.349, 7.509, 17.022], [7.222, 4.815, 22.156], [1.971, 6.23, 21.677], [1.972, 2.228, 23.254], [7.223, 10.066, 22.155], [3.722, 3.374, 23.682], [3.944, 1.95, 17.88], [7.59, 3.615, 18.257], [0.481, 4.084, 12.304], [7.347, 4.967, 20.005], [9.776, 8.504, 16.527], [0.437, 10.073, 15.823], [4.434, 3.885, 15.154], [4.926, 2.084, 16.009], [1.38, 1.012, 18.013], [6.969, 2.044, 19.467], [5.352, 3.751, 12.182], [6.987, 10.108, 14.409], [1.546, 4.79, 14.898], [5.165, 6.076, 14.115], [1.203, 2.977, 14.237], [3.822, 4.717, 13.171], [8.979, 10.305, 17.824], [8.419, 1.085, 15.495], [2.707, 10.103, 15.352], [1.102, 6.709, 14.317]]}, "run_times": ["melt and quench of 2 cells with the learned potential PET-MAD, 64 runs (164 atoms): 2,068 to 5,318 s each on 4 vCPUs (AMD EPYC, Intel Xeon).", "r²SCAN relaxation, 128 runs (164 atoms): 130 to 958 s each on 16 vCPUs (AMD EPYC, Intel Xeon).", "HSE06 single point, 4 runs (164 atoms): 495 to 709 s each on 16 vCPUs (AMD EPYC)."]}